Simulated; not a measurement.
{"formula": "VMo2Rh9", "space_group": "P4/mmm", "property": "Bader charges", "method": {"name": "r²SCAN, with Bader's analysis of the density", "program": "our DFT code", "known_error": "In our tests on over 100 crystals, our DFT code's and VASP's mean charges of an element differed by 0.01 e in the median, and by about 0.3 e at most, in perchlorates, where our DFT code's match a calculation with all the electrons."}, "notes": ["Sites are numbered by element in the order of the structure's list, and are given only where an element's atoms differ by 0.05 e or more.", "A Bader charge is not an oxidation state: in a salt it's usually smaller, and in an alloy it also counts how the atoms share the space.", "Our own script averages the atoms' charges, and gives any maximum of the density on a bond between two like atoms of a non-metal or metalloid to those atoms.", "Electrons between the atoms, as in an electride, count as an atom's unless the density has a maximum there."], "values": {"mean_charges_e": {"V": 1.29, "Mo": 1.04, "Rh": -0.37}, "charges_of_unlike_sites_e": {"Rh1": -0.42, "Rh2": -0.34, "Rh3": -0.35, "Rh4": -0.39}, "mean_basin_volumes_Å3": {"V": 9.3, "Mo": 12.5, "Rh": 14.6}}, "structure": {"cell": {"a": 3.811, "c": 11.438}, "sites": [["V", "1a", 0, 0, 0], ["Mo", "2g", 0, 0, 0.33], ["Rh", "1c", 0.5, 0.5, 0], ["Rh", "2e", 0, 0.5, 0.5], ["Rh", "2h", 0.5, 0.5, 0.3331], ["Rh", "4i", 0, 0.5, 0.1646]], "relaxed_in": "r²SCAN", "starting_structure": "a calculated one from the Alexandria database"}, "ground_state": {"method": "r²SCAN", "program": "our DFT code", "energy_above_hull_meV_per_atom": 41, "magnetic_order": "none"}, "run_times": {"this_property": ["Our DFT code, r²SCAN single point with Bader charges (12 atoms, 486 k-points): 43 s on 4 vCPUs (Intel Xeon)."]}}